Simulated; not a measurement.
{"formula": "RbLiNbCl6", "space_group": "P-31c", "property": "electric field gradients and quadrupole couplings", "method": {"name": "r²SCAN+rVV10", "program": "dft", "known_error": "In our tests on 74 crystals, none a known magnet or with a U, 83 quadrupole couplings lay typically 10% from the measured ones, but small ones can be far off, and in four salts with nearly degenerate d orbitals Fe's Mössbauer splittings were mostly 1.6 to 3 times too large."}, "notes": ["The gradients are for atoms at rest. Vzz is the tensor's principal value of largest size. A coupling is the size of eQVzz/h, for the isotope's tabulated quadrupole moment Q (Stone, IAEA, INDC(NDS)-0833, 2021).", "The gradients are those of the magnetic state, whose order, uneven filling of the orbitals or slight distortion can give a site a gradient or an asymmetry that the structure's symmetry forbids. Where it makes a site's atoms differ, the largest is given. An NQR line leaves out the hyperfine field of that order, which would split it.", "The remaining notes are on the crystal's structure and ground state.", "Without a U, the gap in r²SCAN+rVV10 of a compound with moments on an open d shell can be several times too narrow.", "r²SCAN+rVV10 can choose the wrong magnetic order, or give one to a crystal that really has none."], "caution": "The crystal's structure or ground state is in some doubt; see the notes after the results.", "structure": {"cell": {"a": 6.471, "c": 14.218}, "sites": [["Rb", "2b", 0, 0, 0], ["Li", "2c", "1/3", "2/3", 0.25], ["Nb", "2d", "2/3", "1/3", 0.25], ["Cl", "12i", 0.0115, 0.3781, 0.6519]], "relaxed_in": "r²SCAN+rVV10", "starting_structure": "a calculated one from the Alexandria database"}, "values": {"sites": {"Rb": {"Vzz_1e21_V_per_m2": -2.41, "asymmetry": 0.0, "isotope": "87Rb", "quadrupole_coupling_size_MHz": 7.79, "highest_NQR_line_MHz": 3.89}, "Li": {"Vzz_1e21_V_per_m2": 0.0}, "Nb": {"Vzz_1e21_V_per_m2": -16.4, "asymmetry": 0.0, "isotope": "93Nb", "quadrupole_coupling_size_MHz": 127, "highest_NQR_line_MHz": 21.2}, "Cl": {"Vzz_1e21_V_per_m2": 8.06, "asymmetry": 0.39, "Vzz_axis": "towards a neighbouring Nb", "isotope": "35Cl", "quadrupole_coupling_size_MHz": 15.9, "highest_NQR_line_MHz": 8.16}}}, "ground_state": {"method": "r²SCAN+rVV10", "program": "dft", "energy_above_hull_meV_per_atom": 54, "magnetic_order": "ferromagnetic", "kind_of_order_is_decided_in_this_method": false}, "notes_on_the_results": {"notes": ["By Löwdin's projections, Cl's p orbital along the axis of Vzz holds 1.73 electrons, and the two across it 1.88 each on average. These counts move charge from anions to cations, so they compare only between sites with like neighbours, and to about 0.03 electron. In our tests an imbalance of under 0.2 electron followed the gradient poorly.", "At Li, Vzz is under 0.005 in size, and is counted as zero.", "The remaining notes are on the crystal's structure and ground state.", "The magnetic order is undecided, since the lowest states are too close to rank with confidence."]}, "run_times": {"this_property": ["r²SCAN+rVV10 single point with electric field gradients (18 atoms, 108 k-points, spin-polarised): 51 s on 16 vCPUs (Intel Xeon).", "r²SCAN+rVV10 single point (18 atoms, 108 k-points, spin-polarised): 31 s on 16 vCPUs (Intel Xeon).", "Together these used 22 vCPU-minutes."]}}